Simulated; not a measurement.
{"formula": "LiCrSi2O6", "space_group": "C2/c", "property": "magnetic ordering temperature, exchange couplings and magnons", "method": {"name": "r²SCAN+U (U = 1 eV on Cr) fit to collinear orders' energies, with a classical Monte Carlo", "program": "The DFT code and UppASD 6.0.2", "known_error": "On oxides and fluorides with a U it was mostly too low, and came within a quarter of the measured ordering temperature for 7 of 9 in our first test but only 1 of 11 in a second, where it gave 0.1 to 2 times the measured one, and it was far too high for a ferromagnetic iodide."}, "notes": ["These values belong to the calculated collinear order, which may well not be the real one, and another order would have others.", "The couplings are from the energies of collinear orders, with the relaxed crystal held. 15 runs were made, in cells of up to 40 atoms. The k-meshes have 24 to 48 points.", "The magnons are from linear spin-wave theory without anisotropy.", "The Curie–Weiss temperature is much rougher than an ordering temperature, and can have the wrong sign where couplings compete.", "A coupling's neighbours are the number of such pairs that an atom of its first site has, on average.", "With the same couplings, quantum spins S would have mean-field and Curie–Weiss temperatures (S + 1)/S times as large as these classical ones.", "With a U the couplings and magnons may still be too strong. Classical spins order too low, which can hide that in the temperature.", "The remaining notes are on the crystal's structure and ground state.", "In our tests on oxides, the gap in r²SCAN with a U missed measured ones by 0.5 eV on average, and was about as often too wide as too narrow.", "r²SCAN+U can choose the wrong magnetic order, or give one to a crystal that really has none."], "caution": "The crystal's structure or ground state is in some doubt; see the notes after the results.", "structure": {"cell": {"a": 9.579, "b": 8.604, "c": 5.282, "beta": 110.29}, "sites": [["Li", "4e", 0, 0.242, 0.25], ["Cr", "4e", 0, 0.5914, 0.25], ["Si", "8f", 0.2008, 0.0916, 0.7365], ["O", "8f", 0.1161, 0.4143, 0.1477], ["O", "8f", 0.1305, 0.2614, 0.6694], ["O", "8f", 0.1425, -0.0022, 0.4515]], "relaxed_in": "r²SCAN+U (U = 1 eV on Cr)", "starting_structure": "a calculated one from the Materials Project"}, "values": {"neel_temperature_K": 4.5, "mean_field_temperature_K": 6.5, "curie_weiss_temperature_K": -2.3, "model_keeps_the_order": true, "magnon_bandwidth_meV": 1.5, "fastest_magnon_speed_km_per_s": 0.47, "slowest_magnon_speed_km_per_s": 0.23, "mean_spins_with_what_they_induce_μB": {"Cr": 3.0}, "chief_couplings": [{"pair": "Cr–Cr", "distance_Å": 3.07, "neighbours": 2, "spins": "opposed", "J_meV": -0.42}, {"pair": "Cr–Cr", "distance_Å": 5.28, "neighbours": 2, "spins": "parallel", "J_meV": -0.04}, {"pair": "Cr–Cr", "distance_Å": 5.35, "neighbours": 2, "spins": "opposed", "J_meV": -0.18}, {"pair": "Cr–Cr", "distance_Å": 6.44, "neighbours": 4, "spins": "parallel", "J_meV": 0.15}, {"pair": "Cr–Cr", "distance_Å": 6.79, "neighbours": 2, "spins": "opposed", "J_meV": 0.03}, {"pair": "Cr–Cr", "distance_Å": 7.2, "neighbours": 4, "spins": "parallel", "J_meV": 0.0}]}, "measured": ["Measured on LiCrSi2O6 (P21/c): Néel temperature 11 K (roughly, from the magnetic susceptibility, on a single crystal)."], "ground_state": {"method": "r²SCAN+U", "program": "dft", "energy_above_hull_meV_per_atom": 0, "magnetic_order": "antiferromagnetic", "kind_of_order_is_decided_in_this_method": false}, "notes_on_the_results": {"notes": ["They are fitted to E = −Σ J e·e over pairs of unit vectors, so a positive J favours parallel spins. There are 6 couplings, out to 7.2 Å, which take in those of longer bonds. The fit misses the energies by 0.00 meV per spin, where those energies span 1.5 meV per spin.", "All of one atom's couplings add up to: Cr +1.69 meV. In such a sum each counts as positive where it favours this order. In the model, parallel spins lie 1.1 meV per spin above this order, with the structure held.", "In the model this order is stable against every small turn, so no spiral, canting or other order lies lower.", "The remaining notes are on the crystal's structure and ground state.", "The magnetic order is undecided, since the lowest states are too close to rank with confidence.", "The gap depends on the order: in r²SCAN+U and on the same k-points, another state, with a net moment of 3.0 μB per formula unit, has a gap that is 0.30 eV narrower."]}, "run_times": {"this_property": ["r²SCAN+U single point, 2 runs (20 atoms, 48 k-points, spin-polarised): 17 s each on 4 vCPUs (AMD EPYC).", "r²SCAN+U single point, 13 runs (40 atoms, spin-polarised): from 9 s (24 k-points) to 21 s (36 k-points) on 16 vCPUs (AMD EPYC), summing to 3.0 min.", "UppASD, classical Heisenberg Monte Carlo temperature scan with the model's ground state and spin waves (2 spins and 16 couplings per cell, supercells of some thousands of spins): 17 s on 16 vCPUs (AMD EPYC).", "Together these used 55 vCPU-minutes."]}}